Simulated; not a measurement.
{"material": "amorphous Ca₀.₉Hf₀.₁O₁.₁ on 4H-SiC", "family": "amorphous insulators on GaN and silicon carbide", "design": {"channel": "4H-SiC", "host": "Ca", "guest": "Hf", "share": 0.1, "nitrogen": 0}, "what": "one cell of amorphous Ca₀.₉Hf₀.₁O₁.₁", "formula": "Ca47Hf5O57", "method": "Quenched from the melt with the learned potential PET-MAD, which also gave the vibrations, and relaxed with its cell in r²SCAN (our DFT code). The gap with vibrations is from one snapshot, so its difference from the gap at rest is noisy. A gap is at Γ. It passes over one filled level for every 20 anions, and up to as many empty ones that are spread over fewer than ten atoms. The optical permittivity is from r²SCAN in VASP.", "check_against_measurements": {"summary": "Barriers for holes were compared with 18 photoemission values from three groups, mostly of simple oxides on GaN. A change of insulator within one group's values was 0.63 eV off, against 1.03 eV for predicting no change, but among the metal oxides alone it was hardly better than predicting no change. Barriers for electrons failed the same check (1.6 eV off, no better than no change), and oxynitrides, the interface's own dipole and the other properties are unchecked.", "properties": {"barrier for holes": {"bar": "missed, with an error in a change of 0.63 eV, where 0.5 was allowed and predicting no change gives 1.03", "least_change_taken_as_resolved": "0.65 eV"}}, "failed": {"barrier for electrons": "an error in a change of 1.63 eV, against a bar of 0.50 and 1.60 for predicting no change"}}, "known_limit": "Against 12 measured cases on GaN and SiC, ten of this method's conduction edges were within about 0.8 eV, as often high as low. MgO's was about 3 eV too low, and that of an oxide of Al and Ti 1.5 eV too high. So a change in the barrier for electrons between insulators was no better than predicting none.", "caveats": ["By our own rule, a cell is partly crystallised if its cations' strongest Bragg peak is over half a perfect crystal's. Glassy ones have 0.15 to 0.4 of it, and some lie between.", "The hybrid's gaps of these glasses can miss those of real films by about 2 eV either way. Silica's is 9.9 eV against a measured 8.9 (Afanas'ev and Stesmans, 2000), and MgO's barriers on GaN are 2.3 eV for holes and 0.1 for electrons, against a measured 1.2 and 2.8 (Supardan and colleagues, 2019)."], "quench_ps": 13.8, "partly_crystallised": false, "gap_ev": {"r2scan": 3.006, "hse06": 3.971, "dielectric_dependent_pbe0": 5.17, "dielectric_dependent_pbe0_with_vibrations": 4.9}, "cations": {"Ca": {"anions_around": 5.043, "median_bond_angstrom": 2.331}, "Hf": {"anions_around": 5.4, "median_bond_angstrom": 2.074}}, "largest_force_left_ev_angstrom": 0.114, "structure_from_learned_potential": {"lattice_angstrom": [[12.291, 0.0, 0.0], [0.0, 12.291, 0.0], [0.0, 0.0, 12.291]], "sites_fractional": [["Ca", 0.6568, 0.335, 0.7324], ["O", 0.3645, 0.6348, 0.5334], ["O", 0.8157, 0.2409, 0.0994], ["Ca", 0.8173, 0.937, 0.775], ["O", 0.2242, 0.9139, 0.121], ["O", 0.2218, 0.3864, 0.3749], ["O", 0.7839, 0.7626, 0.7283], ["O", 0.4608, 0.2908, 0.358], ["Ca", 0.2657, 0.1033, 0.0868], ["O", 0.1933, 0.7569, 0.3772], ["Ca", 0.1328, 0.2186, 0.3511], ["O", 0.0856, 0.3592, 0.7695], ["O", 0.7478, 0.5606, 0.9265], ["O", 0.8927, 0.0337, 0.9139], ["O", 0.8065, 0.9985, 0.5992], ["Ca", 0.6032, 0.7889, 0.7193], ["Ca", 0.601, 0.9589, 0.1143], ["O", 0.0197, 0.3138, 0.2506], ["Ca", 0.9915, 0.7438, 0.3634], ["Ca", 0.731, 0.1088, 0.4606], ["O", 0.2699, 0.3956, 0.6532], ["Ca", 0.034, 0.4392, 0.3945], ["Ca", 0.2773, 0.9957, 0.6426], ["Ca", 0.4017, 0.1233, 0.4174], ["Ca", 0.2223, 0.571, 0.4063], ["Hf", 0.7594, 0.5532, 0.3806], ["O", 0.7033, 0.2323, 0.3398], ["O", 0.9708, 0.8297, 0.5253], ["Ca", 0.5035, 0.7416, 0.015], ["Ca", 0.8737, 0.3145, 0.5755], ["Ca", 0.5732, 0.5169, 0.9104], ["O", 0.9781, 0.8176, 0.2005], ["O", 0.5494, 0.1828, 0.7966], ["Ca", 0.2226, 0.3016, 0.9227], ["Ca", 0.309, 0.5492, 0.9908], ["O", 0.5042, 0.6548, 0.7979], ["Ca", 0.0677, 0.0476, 0.8567], ["O", 0.916, 0.7573, 0.9852], ["O", 0.3113, 0.1801, 0.5743], ["O", 0.5604, 0.0786, 0.5051], ["Ca", 0.5727, 0.1936, 0.2236], ["Ca", 0.4104, 0.5153, 0.7015], ["O", 0.1046, 0.5505, 0.5487], ["O", 0.507, 0.3822, 0.6175], ["Ca", 0.1436, 0.2321, 0.6329], ["Ca", 0.7845, 0.4225, 0.0408], ["Ca", 0.5343, 0.9209, 0.4249], ["Ca", 0.0789, 0.7303, 0.6208], ["O", 0.3404, 0.9339, 0.8199], ["Ca", 0.9386, 0.4455, 0.8464], ["O", 0.498, 0.3271, 0.1169], ["O", 0.2778, 0.1494, 0.2594], ["Ca", 0.0674, 0.6928, 0.913], ["Ca", 0.8256, 0.5896, 0.6827], ["Ca", 0.7506, 0.1592, 0.9588], ["O", 0.8544, 0.43, 0.4284], ["Ca", 0.3329, 0.3267, 0.2223], ["O", 0.4354, 0.7745, 0.3566], ["O", 0.1269, 0.1568, 0.9869], ["Hf", 0.3146, 0.7889, 0.4721], ["Hf", 0.2789, 0.8798, 0.967], ["O", 0.8119, 0.7011, 0.3417], ["O", 0.6567, 0.3353, 0.9262], ["O", 0.2466, 0.5839, 0.7866], ["O", 0.2411, 0.8145, 0.6215], ["O", 0.9658, 0.4106, 0.0162], ["O", 0.1521, 0.6243, 0.0537], ["O", 0.3452, 0.9493, 0.461], ["O", 0.718, 0.2332, 0.5927], ["O", 0.7565, 0.4968, 0.2124], ["Hf", 0.146, 0.4947, 0.6984], ["Ca", 0.0877, 0.4772, 0.1372], ["O", 0.326, 0.7335, 0.9492], ["Ca", 0.3641, 0.9199, 0.2419], ["Ca", 0.8339, 0.3209, 0.2649], ["Ca", 0.7843, 0.8002, 0.5337], ["O", 0.6724, 0.7964, 0.0708], ["O", 0.6368, 0.9462, 0.8065], ["Ca", 0.7606, 0.7347, 0.9157], ["Ca", 0.3546, 0.3559, 0.4956], ["O", 0.73, 0.614, 0.5317], ["O", 0.6005, 0.5122, 0.3747], ["O", 0.8216, 0.4135, 0.7144], ["O", 0.0133, 0.5948, 0.7553], ["O", 0.1209, 0.877, 0.9156], ["O", 0.5858, 0.1244, 0.0295], ["O", 0.4848, 0.5726, 0.0615], ["Ca", 0.9946, 0.2456, 0.0793], ["Ca", 0.984, 0.0154, 0.5565], ["O", 0.4332, 0.9177, 0.0442], ["O", 0.5196, 0.0159, 0.2651], ["Ca", 0.3377, 0.7431, 0.763], ["O", 0.2398, 0.3912, 0.0734], ["Ca", 0.4887, 0.0278, 0.8895], ["O", 0.0728, 0.583, 0.2945], ["Ca", 0.5396, 0.6544, 0.4721], ["Ca", 0.9799, 0.9099, 0.0446], ["Ca", 0.4066, 0.2621, 0.7181], ["Ca", 0.8263, 0.715, 0.1536], ["O", 0.5982, 0.8112, 0.5458], ["O", 0.1079, 0.0587, 0.682], ["O", 0.4306, 0.39, 0.8661], ["O", 0.0171, 0.209, 0.5022], ["Ca", 0.566, 0.4841, 0.1967], ["Ca", 0.6072, 0.3339, 0.4622], ["O", 0.3663, 0.1781, 0.945], ["Ca", 0.143, 0.7436, 0.1854], ["Ca", 0.6329, 0.0775, 0.6679], ["Hf", 0.5071, 0.2682, 0.9644]]}, "structure_after_r2scan": {"lattice_angstrom": [[12.193, 0.48, -0.077], [0.48, 12.086, -0.057], [-0.077, -0.057, 12.061]], "sites_fractional": [["Ca", 0.6535, 0.3288, 0.7285], ["O", 0.3636, 0.6051, 0.5004], ["O", 0.7803, 0.258, 0.1115], ["Ca", 0.846, 0.9145, 0.8341], ["O", 0.1813, 0.8932, 0.1088], ["O", 0.2224, 0.3743, 0.3741], ["O", 0.7872, 0.7718, 0.7321], ["O", 0.4756, 0.2797, 0.3617], ["Ca", 0.2908, 0.1263, 0.0664], ["O", 0.2145, 0.7529, 0.3544], ["Ca", 0.1383, 0.2083, 0.3409], ["O", 0.0866, 0.3514, 0.7579], ["O", 0.745, 0.5699, 0.9], ["O", 0.8989, 0.0607, 0.9676], ["O", 0.8813, 0.0438, 0.7121], ["Ca", 0.6083, 0.8147, 0.6807], ["Ca", 0.5621, 0.971, 0.1357], ["O", 0.0207, 0.3045, 0.2379], ["Ca", 0.9968, 0.7472, 0.3685], ["Ca", 0.7126, 0.0817, 0.4331], ["O", 0.2662, 0.3941, 0.6553], ["Ca", 0.0373, 0.4382, 0.3973], ["Ca", 0.2951, 0.9936, 0.6303], ["Ca", 0.4187, 0.1052, 0.4018], ["Ca", 0.2202, 0.5707, 0.3984], ["Hf", 0.7553, 0.5729, 0.3867], ["O", 0.7345, 0.2398, 0.3553], ["O", 0.9872, 0.8469, 0.5284], ["Ca", 0.4647, 0.7539, 0.1057], ["Ca", 0.857, 0.2939, 0.5473], ["Ca", 0.5658, 0.5396, 0.9008], ["O", 0.9704, 0.8178, 0.2071], ["O", 0.5707, 0.1832, 0.8068], ["Ca", 0.1939, 0.2999, 0.9134], ["Ca", 0.3099, 0.5407, 0.9949], ["O", 0.5154, 0.6496, 0.7469], ["Ca", 0.044, 0.0607, 0.8367], ["O", 0.8848, 0.7888, 0.9787], ["O", 0.344, 0.175, 0.5719], ["O", 0.6809, 0.9369, 0.5437], ["Ca", 0.6142, 0.2107, 0.2148], ["Ca", 0.3867, 0.5153, 0.7045], ["O", 0.0954, 0.5641, 0.5412], ["O", 0.5106, 0.399, 0.6163], ["Ca", 0.159, 0.236, 0.6201], ["Ca", 0.7789, 0.4368, 0.0337], ["Ca", 0.5944, 0.849, 0.385], ["Ca", 0.1124, 0.7488, 0.6254], ["O", 0.3437, 0.9326, 0.8176], ["Ca", 0.9299, 0.4136, 0.8289], ["O", 0.4965, 0.3384, 0.1227], ["O", 0.2935, 0.1332, 0.2529], ["Ca", 0.0388, 0.6897, 0.9043], ["Ca", 0.8014, 0.5879, 0.7141], ["Ca", 0.7343, 0.1605, 0.9642], ["O", 0.8573, 0.4446, 0.4272], ["Ca", 0.341, 0.3202, 0.2287], ["O", 0.4374, 0.8017, 0.2902], ["O", 0.1311, 0.1447, 0.9785], ["Hf", 0.3511, 0.7814, 0.4569], ["Hf", 0.2582, 0.8859, 0.9593], ["O", 0.7962, 0.73, 0.3551], ["O", 0.6463, 0.3524, 0.9269], ["O", 0.2198, 0.6133, 0.758], ["O", 0.2709, 0.8107, 0.6046], ["O", 0.959, 0.383, 0.0042], ["O", 0.1349, 0.6046, 0.036], ["O", 0.329, 0.9523, 0.4409], ["O", 0.698, 0.207, 0.5795], ["O", 0.7559, 0.5244, 0.2113], ["Hf", 0.1283, 0.5005, 0.6908], ["Ca", 0.0792, 0.4559, 0.1285], ["O", 0.3267, 0.7375, 0.9571], ["Ca", 0.2913, 0.9302, 0.2545], ["Ca", 0.8408, 0.3383, 0.2645], ["Ca", 0.8158, 0.8001, 0.551], ["O", 0.6424, 0.8035, 0.0963], ["O", 0.6458, 0.9347, 0.8295], ["Ca", 0.7147, 0.7557, 0.9229], ["Ca", 0.3619, 0.3557, 0.4966], ["O", 0.7254, 0.6335, 0.5437], ["O", 0.6061, 0.5171, 0.3861], ["O", 0.8103, 0.3966, 0.6933], ["O", 0.9911, 0.5739, 0.7636], ["O", 0.1043, 0.8738, 0.8858], ["O", 0.5696, 0.1301, 0.0402], ["O", 0.483, 0.579, 0.0659], ["Ca", 0.9725, 0.212, 0.0709], ["Ca", 0.9964, 0.0306, 0.5721], ["O", 0.3896, 0.9538, 0.0547], ["O", 0.5847, 0.032, 0.309], ["Ca", 0.3517, 0.7514, 0.7641], ["O", 0.2455, 0.3739, 0.0731], ["Ca", 0.488, 0.0302, 0.8881], ["O", 0.0645, 0.5785, 0.2853], ["Ca", 0.5436, 0.5958, 0.549], ["Ca", 0.9931, 0.9171, 0.0578], ["Ca", 0.4107, 0.2581, 0.725], ["Ca", 0.8168, 0.7349, 0.1608], ["O", 0.5049, 0.7812, 0.5248], ["O", 0.1338, 0.0691, 0.6772], ["O", 0.4245, 0.4186, 0.8691], ["O", 0.0255, 0.2134, 0.4925], ["Ca", 0.5666, 0.493, 0.2035], ["Ca", 0.6132, 0.3382, 0.4613], ["O", 0.3681, 0.2009, 0.9098], ["Ca", 0.1355, 0.7222, 0.1771], ["Ca", 0.6925, 0.0635, 0.6908], ["Hf", 0.5017, 0.2876, 0.9637]]}, "run_times": ["r²SCAN and HSE06 on the channel's crystal in our DFT code (8 atoms): 8 s on 16 vCPUs (Intel Xeon).", "melt, quench and vibrations of the glass with PET-MAD, 6 runs (109 atoms): 2,020 to 2,781 s each on 4 vCPUs (AMD EPYC).", "r²SCAN relaxation of the glass in our DFT code, 6 runs (109 atoms): 121 to 894 s each on 16 vCPUs (AMD EPYC).", "levels of the glass in our DFT code, once with HSE06 and twice with dielectric-dependent PBE0, 6 runs (109 atoms): 330 to 530 s each on 16 vCPUs (AMD EPYC).", "melt and quench of the insulator on the channel with PET-MAD, 10 runs (283 atoms): 723 to 1,580 s each on 16 vCPUs (AMD EPYC, Intel Xeon).", "r²SCAN relaxation of the stack in our DFT code, 10 runs (379 atoms): 249 to 815 s each on 16 vCPUs (AMD EPYC, Intel Xeon)."]}